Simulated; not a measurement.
{"formula": "YSc4Zr", "space_group": "Amm2", "property": "magnetic ground state among collinear orders", "method": {"name": "r²SCAN", "program": "dft", "known_error": "On metals with no moment on V to Ni or in an f shell in our tests, it told rightly whether a magnet has a net moment or is an antiferromagnet in 4 of 7, gave moments to 7 of 18 that have no magnetic order, and made weak magnets' moments several times too large. Its competing phases and elements may have used any of our builds. Put on one zero, their energies agreed within 0.13 meV per atom in nine of ten, but about one magnetic run in fifty ended in another state."}, "notes": ["The moments are spins alone, and a site's is that within a sphere whose radius is about 0.4 of its atom's shortest bond.", "A label such as Sc1 counts that element's sites, in the structure's order.", "r²SCAN can give a metal moments that are too large, or that the real one lacks, and can choose the wrong order."], "caution": "Some of these results are doubtful; see the notes after them.", "structure": {"cell": {"a": 5.285, "b": 3.342, "c": 17.525}, "sites": [["Y", "2a", 0, 0, 0], ["Sc", "2a", 0, 0, 0.3293], ["Sc", "2a", 0, 0, 0.6727], ["Sc", "2b", 0.5, 0, 0.1161], ["Sc", "2b", 0.5, 0, 0.4371], ["Zr", "2b", 0.5, 0, 0.7783]], "relaxed_in": "r²SCAN", "starting_structure": "a calculated one from the Alexandria database"}, "values": {"magnetic_order": "antiferromagnetic", "kind_of_order_is_decided_in_this_method": true, "net_moment_μB_per_formula_unit": 0.0, "site_moments_μB": {"Y": [0.27, -0.27], "Sc1": [0.11, -0.11], "Sc2": [0.27, -0.27]}, "list_of_orders": [{"order": "the ground state's order (spins opposed in all of the Y–Y pairs at 5.30 Å and all of the Sc2–Sc2 pairs at 5.30 Å)", "energy_meV_per_magnetic_atom": -5.1}, {"order": "spins opposed in none of the Sc1–Sc2 pairs at 3.21 Å, all of the Y–Y pairs at 5.30 Å, all of the Sc1–Sc1 pairs at 5.30 Å and all of the Sc2–Sc2 pairs at 5.30 Å", "energy_meV_per_magnetic_atom": -3.2}, {"order": "spins opposed in none of the Y–Y pairs at 5.30 Å, none of the Sc2–Sc2 pairs at 5.30 Å and all of the Sc2–Sc4 pairs at 5.59 Å (0.3 μB on only 3/4 of the Sc)", "energy_meV_per_magnetic_atom": -2.1}, {"order": "parallel spins (0.2 μB on only 3/4 of the Sc)", "energy_meV_per_magnetic_atom": 0}, {"order": "spins opposed in all of the Sc1–Sc2 pairs at 3.21 Å, none of the Y–Y pairs at 5.30 Å, none of the Sc1–Sc1 pairs at 5.30 Å, none of the Sc2–Sc2 pairs at 5.30 Å and all of the Sc2–Sc4 pairs at 5.59 Å (0.1 μB on Y)", "energy_meV_per_magnetic_atom": 21}]}, "ground_state": {"method": "r²SCAN", "program": "dft", "energy_above_hull_meV_per_atom": 46}, "notes_on_the_results": {"notes": ["By their coarse meshes of k-points, the list's energies can be several meV off.", "Spins are parallel out to 3.46 Å, and opposed in all of the Sc2–Sc2 pairs at 5.29 Å and in all of the Y–Y pairs at 5.29 Å. The spins form (102) layers 1.6 to 3.0 Å apart, two up and two down.", "This is the lowest state found from 32 collinear starts. The list's distances and energies, per magnetic atom, are from rougher runs with fewer k-points, on the structure relaxed from parallel spins. With the two compared states relaxed and with the full k-points, this state lies 6.0 meV per magnetic atom below parallel spins. The list leaves out further states, from +11.7 up. The atoms that count as magnetic here are all of the Y and 1/4 of the Sc."]}}